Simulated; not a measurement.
{"formula": "Ca3MgO4", "space_group": "Cmmm", "property": "point defect", "of": {"defect": "interstitial Ca"}, "method": {"name": "DD-RSH-CAM supercell at one k-point, with the atoms held where r²SCAN left them after a search in PBEsol, and corrected for its size", "program": "VASP 6.6.1, with our DFT code for the band gap and the permittivities, and pydefect 0.10.1 for the correction"}, "notes": ["Charges from +2 to 0 were calculated, in a supercell of 72 atoms whose images lie 9.9 Å apart. There, at one mean-value k-point, away from Γ, VASP relaxed eight defect structures with PBEsol, and then, with r²SCAN, the best at each charge that the defect held. A relaxation stops, often at its first step in the second functional, once it is predicted to gain under 4 meV more in the first or 8 meV in the second, and that gain is counted. One that runs out of steps may have up to 50 meV left. The size correction (after Kumagai and Oba) uses a static permittivity of 16.3 to 19.0 by axis.", "Only its likeliest places were calculated, so a lower one may have been missed. Only the nearest neighbours are listed, so longer bonds may be left out.", "In our tests on nine oxides of Zn, Cd or main-group metals, DD-RSH-CAM's gap was always wider than the measured one, by 0.7 eV on average. So this gap may be too wide, and levels may lie nearer one edge or both than is given.", "The remaining notes are on the crystal's structure and ground state.", "The gap in r²SCAN is typically 20 to 30% too narrow, by our tests."], "caution": "Some of these results are doubtful; see the notes after them.", "structure": {"cell": {"a": 6.602, "b": 9.329, "c": 3.302}, "sites": [["Ca", "2a", 0, 0, 0], ["Ca", "4f", 0.25, 0.25, 0.5], ["Mg", "2b", 0.5, 0, 0], ["O", "4h", 0.2641, 0, 0.5], ["O", "4i", 0, 0.2577, 0]], "relaxed_in": "r²SCAN", "starting_structure": "a calculated one from the Alexandria database"}, "values": {"host_band_gap_eV": 7.31, "stable_charges": [2, 1, 0], "further_charges_may_be_stable": true, "transition_levels": [{"charges": "+2/+1", "above_valence_band_eV": 5.91, "below_conduction_band_eV": 1.4}, {"charges": "+1/0", "above_valence_band_eV": 6.48, "below_conduction_band_eV": 0.83}]}, "ground_state": {"method": "r²SCAN", "program": "our DFT code", "energy_above_hull_meV_per_atom": 85, "magnetic_order": "none"}, "notes_on_the_results": {"notes": ["VASP then ran DD-RSH-CAM on three of the defect's structures and on the perfect cell, with the atoms held. Those are the states that were stable in r²SCAN or might become so, and the hybrid hasn't tested any other charge. The valence-band top is the perfect cell's highest level, moved by r²SCAN's step from its k-point to the true top, and the gap of 7.3 eV is DD-RSH-CAM's by our DFT code. DD-RSH-CAM's share of exact exchange falls from 100% at short range to 29% at long range, which is the inverse of the crystal's electronic permittivity, and is half way between at 0.3 Å.", "As the Fermi level rises through the gap, the defect's charge goes from +2 to +1, then 0. (+2/+1) lies 5.91 eV above the valence-band top and 1.40 eV below the conduction-band bottom. (+1/0) lies 6.48 eV above the valence-band top and 0.83 eV below the conduction-band bottom. No negative state was found to be stable in the gap.", "Counting from the valence-band top, the study from r²SCAN's energies, in HSE06's gap of 5.6 eV, has (+2/+1) at 4.76 eV; (+1/0) at 5.38 eV. That puts (+2/+1) 0.85 eV and (+1/0) 0.23 eV below HSE06's conduction-band bottom.", "At a charge of +2, it has 5 O at 2.11 to 2.51 Å and 2 Mg at 2.43 Å, and 2 Mg atoms have moved 0.8 Å away from it. At a charge of +1, with one unpaired electron and 53% of the atoms' spin on one Ca and one Mg, it has 4 O at 2.10 to 2.36 Å, and one Mg atom has moved 1.1 Å away from it. At a charge of 0, it has 4 O at 2.09 to 2.40 Å, and one Mg atom has moved 1.0 Å away from it.", "No run was made at a negative charge, since the search stops where PBEsol shows no level of the defect's own for more electrons, so such a state isn't ruled out."], "on_the_method": {"known_error": "This sort of defect wasn't checked systematically, but donors' levels deeper than 0.1 eV were 0.4 eV from measured ones on average, and anion vacancies' 0.2 eV."}}, "run_times": {"this_property": ["Our DFT code, r²SCAN DFPT permittivity and Born charges with their ground state (8 atoms, 96 k-points, further k-points of its own for the field's response): 13 s on 4 vCPUs (AMD EPYC).", "Our DFT code, RPA@r²SCAN dielectric matrix at one q-point with its ground state (8 atoms, 9 k-points, 913 empty bands, 150 eV screening cutoff): 11 s on 16 vCPUs (AMD EPYC).", "Our DFT code, DD-RSH-CAM single point (8 atoms, 54 k-points): 13 s on 16 vCPUs (Intel Xeon).", "Our DFT code, DD-RSH-CAM's screened stand-in single point with band energies (8 atoms, 54 k-points, bands at 1 k-point): 15 s on 16 vCPUs (AMD EPYC).", "Our DFT code, r²SCAN single point (8 atoms, 96 k-points): 4 s on 4 vCPUs (AMD EPYC).", "Our DFT code, HSE06 single point with band energies (8 atoms, 54 k-points, bands at 1 k-point): 13 s on 16 vCPUs (AMD EPYC).", "Our DFT code, r²SCAN single point with band energies (8 atoms, 225 k-points, bands at 4 k-points): 6 s on 4 vCPUs (AMD EPYC).", "Our DFT code, r²SCAN DFPT Γ-point phonons, permittivity and Born charges with their ground state (8 atoms, 96 k-points, further k-points of its own for the field's response): 14 s on 16 vCPUs (AMD EPYC).", "pydefect, finite-size charge corrections, 10 runs: 2 to 3 s each on 4 vCPUs (AMD EPYC), summing to 25 s.", "Its runs, timed or not, include those on the perfect crystal, and the semilocal search for the defect's structures."]}}